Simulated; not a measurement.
{"formula": "Ce3NCl3", "space_group": "P2_1/m", "property": "magnetic ground state among collinear orders", "method": {"name": "r²SCAN", "program": "dft", "known_error": "On compounds of Ce, Yb and the actinides in our tests, it told rightly whether a magnet has a net moment or is an antiferromagnet in 29 of 41, and gave moments to 30 of 43 that have no magnetic order. Its competing phases and elements may have used any of our builds. Put on one zero, their energies agreed within 0.13 meV per atom in nine of ten, but about one magnetic run in fifty ended in another state."}, "notes": ["The moments are spins alone, and a site's is that within a sphere whose radius is about 0.4 of its atom's shortest bond.", "A label such as Ce1 counts that element's sites, in the structure's order.", "The polarisation is averaged over about 0.1 eV.", "r²SCAN leaves the 4f electron of trivalent Ce at the Fermi level, which can make an insulator a metal. A partly filled 4f shell has several states in r²SCAN, and a calculation can end in one that is up to 0.1 eV per atom above the lowest.", "Without a U, r²SCAN can turn an insulating oxide or halide with moments into a metal.", "r²SCAN can give a metal moments that are too large, or that the real one lacks, and can choose the wrong order.", "The moment on Ce is the spin alone, without the orbital moment, which opposes the spin and is usually larger."], "caution": "Some of these results are doubtful; see the notes after them.", "structure": {"cell": {"a": 8.135, "b": 3.783, "c": 11.054, "beta": 94.58}, "sites": [["Ce", "2e", 0.0927, 0.25, 0.3923], ["Ce", "2e", 0.1329, 0.25, 0.843], ["Ce", "2e", 0.675, 0.25, 0.3762], ["N", "2e", 0.1212, 0.25, 0.6215], ["Cl", "2e", 0.1319, 0.25, 0.1208], ["Cl", "2e", 0.6048, 0.25, 0.1213], ["Cl", "2e", 0.623, 0.25, 0.6352]], "relaxed_in": "r²SCAN", "starting_structure": "a calculated one from the Alexandria database"}, "values": {"magnetic_order": "ferromagnetic", "kind_of_order_is_decided_in_this_method": false, "net_moment_μB_per_formula_unit": 3.49, "magnetisation_T": 0.24, "site_moments_μB": {"Ce1": 0.89, "Ce2": 1.0, "Ce3": 1.01, "N": -0.06}, "spin_polarisation_at_fermi_level_percent": 88, "list_of_orders": [{"order": "parallel spins", "energy_meV_per_magnetic_atom": -3.1}, {"order": "spins opposed in none of the Ce1–Ce3 pairs at 3.39 Å, 1/4 of the Ce1–Ce1 pairs at 3.48 Å, 1/4 of the Ce3–Ce3 pairs at 4.51 Å, half of the Ce1–Ce2 pairs at 5.00 Å, half of the Ce1–Ce3 pairs at 5.07 Å and half at 6.07 Å", "energy_meV_per_magnetic_atom": -0.6}, {"order": "spins opposed in none of the Ce1–Ce3 pairs at 3.39 Å, none of the Ce1–Ce1 pairs at 3.48 Å, all of the Ce3–Ce3 pairs at 4.51 Å, none of the Ce1–Ce2 pairs at 5.00 Å, none of the Ce1–Ce3 pairs at 5.07 Å and all at 6.07 Å", "energy_meV_per_magnetic_atom": 1.6}, {"order": "spins opposed in none of the Ce1–Ce3 pairs at 3.39 Å, half of the Ce1–Ce1 pairs at 3.48 Å, half of the Ce3–Ce3 pairs at 4.51 Å, all of the Ce1–Ce2 pairs at 5.00 Å, all of the Ce1–Ce3 pairs at 5.07 Å and all at 6.07 Å", "energy_meV_per_magnetic_atom": 14.6}]}, "ground_state": {"method": "r²SCAN", "program": "dft", "energy_above_hull_meV_per_atom": 65}, "notes_on_the_results": {"notes": ["By their coarse meshes of k-points, the list's energies can be several meV off.", "The magnetic order is undecided, since the lowest states are too close to rank with confidence. One of them has opposed spins and no net moment, and the values are for another. The pairs that N or Cl bridges at over 140° are Ce–N–Ce at 4.97 Å (177°) and 5.08 Å (177°); and Ce–Cl–Ce at 6.08 Å (172°) and 6.11 Å (174°).", "No state is clearly lower than this one, of those found from 37 collinear starts. The list's distances and energies, per Ce, are from rougher runs with fewer k-points, on the structure relaxed from parallel spins. With the two compared states relaxed and with the full k-points, the best other state lies 0.8 meV per Ce lower. That is so slight that parallel spins are shown by convention. The list leaves out further states, from +3.4 up."]}}